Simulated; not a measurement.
{"property": "binding energies and charge levels of a defect pair", "host": "3C-SiC", "formula": "SiC", "space_group": "F-43m", "defect": "B on a site of Si next to an interstitial H", "symbol": "B_Si–H_i", "method": "The defects' values and the gaps are calculated by DFT, and not measured. The main ones are the hybrid HSE06's, with r²SCAN's beside them where those were obtained. The program is the DFT code, a plane-wave PAW code, at 420 eV, with one mean-value k-point in each supercell. In every functional the cell is held at r²SCAN's lattice, and the host's sites and the distances between them are r²SCAN's. At each charge r²SCAN relaxed many starts in the small cell (sites, bonds made or broken, spins and random moves), and the best of those in the main cell. HSE06 then relaxed the best few at the charges that might be stable, with further starts where a carrier might settle on one atom. In the main cell the lowest states' energies add r²SCAN's change from that k-point to a 2×2×2 mesh. Charged cells have Kumagai and Oba's correction (Phys. Rev. B 89, 195205), by our own code, with the static permittivity. Band edges are the perfect crystal's in the same functional, a hybrid's from a coarse mesh plus r²SCAN's change to a fine one, and they aren't shifted to the measured gap. As a check of the size, r²SCAN's lowest structures were relaxed again in the large cell. There is no spin–orbit coupling, dispersion term or vibrational energy. Each run's spin is collinear and fixed. Open shells with no net spin were tried only on dangling bonds in a covalent crystal, or where some moments had turned over by themselves. Holes on separate anions were mostly tried only with parallel spins, so their net spin is undecided.", "known_error": "Against 60 measured levels of pairs, most of them in Si and none a deep one in an oxide, this method's HSE06 missed by 0.09 eV on average and by at most 0.42, so close levels or spins may be in the wrong order, and 14 of the 60 came out metastable or at or beyond a band's edge. Against 18 measured binding energies HSE06 missed by 0.21 eV on average and by at most 0.74, nearly always binding too strongly. Other functionals' values weren't checked against measurements. Levels in wide-gap oxides and nitrides are probably less sure, since they move with the share of exact exchange. The large cell moved about 95% of r²SCAN's levels and bindings by 0.09 eV or less, though it tends to move a layered host's further. Searching 61 defects again, with three times the random moves, found a lower state in HSE06 for 5 of them, by 0.2 to 0.5 eV, and at 7 of 183 stable charges.", "definitions": "The two parts are nearest neighbours of their kinds of site, and an interstitial lies beside its partner or on an atom beside it. A binding energy is the separate parts' energy less the pair's, so it's positive where they attract. At a fixed charge the parts share it in the cheapest way that their counted states allow, which may leave a hole (h⁺) or an electron (e⁻) to the crystal. At a given Fermi level each has its own stable charge, and electrons come and go at that level. A neutral defect is the lowest of its neutral state and its charged ones with their carriers given to the crystal, at the band's edge or self-trapped. Each charge has the lowest sites, shape and spin that were found for it, so a level may join states on unlike sites. Levels are thermodynamic. Stable charges, structures and unlabelled values are HSE06's. A level at or just beyond an edge is of a localised state, and may lie inside the real gap, above all where HSE06's is too narrow. Another functional's values are for the same charges, from its own valence band, and may lie outside its own gap. They're left out where no such state was obtained in it, or its lowest isn't counted. A state isn't counted if a carrier has over 30% of its weight spread on the far half of the atoms, so shallow, hydrogen-like levels are missing, and such a donor or acceptor shows as charged across the gap. Nor is one in which the host breaks down at an extreme charge, by joining its anions with more holes than the parts bring or by further atoms leaving their sites, though most that have a milder charge's shape do count, as do most pairs with v_O at +2. Such states weren't searched in full. A state's energy is its cell's less the perfect cell's, with its electrons exchanged at the valence band's top and no reservoir for its atoms. Its nearest atoms are in Å from its middle. An atom's moment is the spin in its share of the cell, which can be a neighbour's dangling bond's. A small v is a vacancy.", "notes_with_values_in_HSE06_unless_they_name_another_method": [], "band_gap_eV": {"HSE06": 2.23, "r2SCAN": 1.71}, "binding_energies": {"at_fixed_charge": [{"reaction": "B_Si(-1) + H_i(+1) → B_Si–H_i(0)", "binding_eV": {"HSE06": 2.29, "r2SCAN": 2.33, "r2SCAN_in_the_large_cell": 2.32}}], "by_fermi_level_in_HSE06": [{"fermi_level": "the valence band's top", "reaction": "B_Si(0) + H_i(+1) + e⁻ → B_Si–H_i(0)", "binding_eV": {"HSE06": 1.89}}, {"fermi_level": "mid-gap", "reaction": "B_Si(-1) + H_i(+1) → B_Si–H_i(0)", "binding_eV": {"HSE06": 2.29}}, {"fermi_level": "the conduction band's bottom", "reaction": "B_Si(-1) + H_i(-1) → B_Si–H_i(0) + 2 e⁻", "binding_eV": {"HSE06": 1.32}}], "between_neutral_defects_in_HSE06": {"binding_eV": {"HSE06": 4.12}, "with_their_carriers_in_the_crystal": ["H_i(+1)"]}}, "stable_charges_in_HSE06": [0], "charge_transition_levels": [], "parts_alone": {"B_Si": {"stable_charges_in_HSE06": [0, -1], "charge_transition_levels": [{"transition": "(0/-1)", "above_valence_band_eV": {"HSE06": 0.4}, "below_conduction_band_in_HSE06_eV": 1.83}], "levels_at_or_just_beyond_an_edge_in_HSE06": [{"transition": "(+1/0)", "above_valence_band_eV": {"HSE06": 0.01}, "below_conduction_band_in_HSE06_eV": 2.22}]}, "H_i": {"stable_charges_in_HSE06": [1, -1], "charge_transition_levels": [{"transition": "(+1/-1)", "above_valence_band_eV": {"HSE06": 1.74, "r2SCAN": 1.29, "r2SCAN_in_the_large_cell": 1.29}, "below_conduction_band_in_HSE06_eV": 0.49}], "levels_of_metastable_charges_between": [{"transition": "(0/-1)", "above_valence_band_eV": {"HSE06": 1.11, "r2SCAN": 0.77}, "below_conduction_band_in_HSE06_eV": 1.12}]}}, "states": [{"method": "HSE06, with r²SCAN's change to the finer mesh in its energy", "charge": 0, "stable_for_fermi_levels_eV": [0.0, 2.23], "net_spin_μB": 0, "structure": "One H lies between the sites, with 1 C at 1.08 Å. One B lies 0.52 Å from a 4-fold site of Si, with 1 H at 1.58 Å and 3 C at 1.64 Å. Those two atoms are 1.58 Å apart.", "energy_eV": {"HSE06": 466.128}, "of_which_Kumagai_Oba_correction_eV": 0, "nearest_atoms": ["H 0.45 0.45 0.46", "B -0.45 -0.45 -0.46", "C 1.08 1.08 1.08", "C -1.20 0.81 -1.21", "C 0.81 -1.20 -1.20", "C -1.20 -1.20 0.80", "Si 2.07 -0.13 2.07", "Si -0.13 2.07 2.07", "Si 2.07 2.07 -0.14"]}], "search": {"charges_tried": [-2, -1, 0, 1, 2], "r2SCAN_relaxations_in_the_small_cell": 265, "r2SCAN_relaxations_in_the_main_cell": 14, "HSE06_relaxations": 1}, "host_crystal": {"lattice": "relaxed in r²SCAN", "primitive_cell_Å": ["2.1781 -2.1781 0.0000", "-2.1781 0.0000 -2.1781", "2.1781 2.1781 0.0000"], "atoms_Å": ["Si 0.0000 0.0000 0.0000", "C 1.0891 -1.0891 -1.0891"], "static_permittivity_in_r2SCAN_xx_yy_zz": [9.8, 9.8, 9.8], "supercells": {"small": {"atoms": 90, "nearest_image_Å": 10.2}, "main": {"atoms": 216, "nearest_image_Å": 13.1, "matrix": [[-3, 0, 3], [-3, 0, -3], [-3, -6, -3]], "k_point": [0.23, -0.23, -0.25]}, "large": {"atoms": 512, "nearest_image_Å": 17.4}}}, "run_times": ["search of many r²SCAN relaxations, four at a time, in the small cell, 9 runs (90 to 91 atoms): 517 to 1,187 s each on 16 vCPUs (AMD EPYC).", "r²SCAN relaxation, in the main cell, 15 runs: 41 to 128 s each on 8 vCPUs (AMD EPYC, Intel Xeon).", "HSE06 band edges, in the primitive cell (2 atoms): 6 s on 32 vCPUs (AMD EPYC).", "r²SCAN band edges, in the primitive cell, 2 runs (2 atoms): 4 to 17 s each on 32 vCPUs (AMD EPYC).", "HSE06 relaxation, in the main cell, 2 runs: 5 to 6 s each on one H100.", "r²SCAN single point, in the main cell on 2×2×2 k-points, 5 runs: 59 to 121 s each on 16 vCPUs (AMD EPYC, Intel Xeon).", "r²SCAN single point, in the main cell: 38 s on 8 vCPUs (AMD EPYC).", "r²SCAN relaxation, in the large cell, 2 runs: 6 s each on one H100."]}